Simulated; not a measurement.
{"formula": "La9In2Ga", "space_group": "P4/mmm", "property": "orbital make-up of the electronic states", "method": {"name": "r²SCAN, with Löwdin's projections of the states", "program": "our DFT code", "known_error": "In our tests on 61 crystals, our DFT code and VASP agreed within 0.05 eV on a centre and 1 point on a share nine times in ten, but another choice of orbitals often changes a share by 10 to 60% of itself, and typically moves a centre by 0.1 eV, or by 0.3 for an early metal's d and 0.7 for a metal's p."}, "notes": ["Our DFT code projects the states on free atoms' orbitals, made orthogonal by Löwdin's method, and our own script averages over energy, so counts and shares are approximate.", "A shell's centre is the mean energy of the middle 80% of its filled states, over all its element's atoms, and its marks are the means around their 10% and 90% points. Its count includes its share of the bonds, so a formally empty shell has one too.", "Energies are from the Fermi level, and states are counted down to −12 eV, or −17 for La 5d, In 5s, In 5p, Ga 4s and Ga 4p. A shell may have gaps between its marks, so its centre is a mean and needn't be a level. Weight in a distant band can pull a mark far out, and the centre too.", "Densities of states are of both spins, and are converged to about 5%, except beside narrow peaks and in dips. Those at the Fermi level are averaged over about 0.1 eV, so beside a steep edge they take in its tail.", "The rest of the states lies in shells that aren't named, such as most elements' outer s, or in no orbital, as between the atoms. Most metals' empty p shells aren't projected on, so their neighbours' counts and shares take in part of that weight.", "The d shell of La is wide enough to take in part of the neighbours' states, so its weight in the filled states and at the Fermi level can be too high.", "The f shell of La is empty in the free atom, so its count is mixed in from other states, and its weight in the filled states and at the Fermi level depends much on the projection.", "These states are calculated without spin–orbit coupling, which would split In 5p."], "caution": "The crystal's structure or ground state is in some doubt; see the notes after the results.", "structure": {"cell": {"a": 5.032, "c": 15.101}, "sites": [["La", "1a", 0, 0, 0], ["La", "2e", 0, 0.5, 0.5], ["La", "2g", 0, 0, 0.329], ["La", "4i", 0, 0.5, 0.1602], ["In", "2h", 0.5, 0.5, 0.3308], ["Ga", "1c", 0.5, 0.5, 0]], "relaxed_in": "r²SCAN", "starting_structure": "a calculated one from the Alexandria database"}, "values": {"filled_shells": {"La 5d": {"electrons_per_atom": 2.3, "centre_eV": -1.05, "lower_mark_eV": -3.3, "upper_mark_eV": -0.2}, "La 4f": {"electrons_per_atom": 0.1, "centre_eV": -0.75, "lower_mark_eV": -2.1, "upper_mark_eV": -0.1}, "In 5s": {"electrons_per_atom": 1.2, "centre_eV": -5.16, "lower_mark_eV": -5.5, "upper_mark_eV": -4.5}, "In 5p": {"electrons_per_atom": 2.1, "centre_eV": -1.2, "lower_mark_eV": -2.0, "upper_mark_eV": -0.4}, "Ga 4s": {"electrons_per_atom": 1.2, "centre_eV": -5.63, "lower_mark_eV": -5.9, "upper_mark_eV": -4.9}, "Ga 4p": {"electrons_per_atom": 2.1, "centre_eV": -1.18, "lower_mark_eV": -2.0, "upper_mark_eV": -0.4}}, "states_at_the_fermi_level_per_eV_per_atom": 1.27, "mean_states_per_eV_per_atom_in_ranges_from_the_fermi_level": {"−1.5 to 0 eV": 1.27, "−0.3 to 0 eV": 1.08, "0 to 0.3 eV": 1.27, "0 to 1.5 eV": 1.39}, "shares_at_the_fermi_level_percent": {"La 5d": 74, "In 5p": 8, "La 4f": 8, "Ga 4p": 4, "the rest": 6}, "states_at_the_fermi_level_per_eV_per_atom_of_its_element": {"La 5d": 1.24, "La 4f": 0.13, "In 5s": 0.008, "In 5p": 0.61, "Ga 4s": 0.008, "Ga 4p": 0.66}}, "ground_state": {"method": "r²SCAN", "program": "our DFT code", "energy_above_hull_meV_per_atom": 30, "magnetic_order": "ferromagnetic", "kind_of_order_is_decided_in_this_method": false}, "notes_on_the_results": {"notes": ["Within 1.5 eV of the Fermi level the density of states, per eV and atom and averaged over about 0.1 eV, is highest (2.05) at +1.15 eV. Within 1.5 eV of the Fermi level it is lowest (0.89) at −0.30 eV.", "The remaining notes are on the crystal's structure and ground state.", "The magnetic order is undecided, since the lowest states are too close to rank with confidence. DFT often gives a metal weak moments that the real one lacks, so this one's may not be real."]}, "run_times": {"this_property": ["Our DFT code, r²SCAN single point with density of states, 2 runs (12 atoms, 845-point k-mesh for the density of states, spin-polarised): 73 s (147 k-points) and 2.3 min (484 k-points) on 16 vCPUs (AMD EPYC)."]}}